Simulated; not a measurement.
{"film": "ZrAl3", "face": "D0₂₃-ZrAl₃(110)", "precursor": "ZrCpCl3", "co_reactants": ["Al(CH3)2Cl", "H2"], "abbreviations": {"CpH": "cyclopentadiene, C5H6", "Cp": "cyclopentadienyl, C5H5"}, "about": "A calculated cycle of thermal atomic layer deposition (ALD), in growth on one face of the film itself, so it says nothing of nucleation on another material. Its values are calculated, and use a measurement only where they say so. The precursor and the process may never have been tried, and volatility wasn't calculated. * marks an adsorbed species, (g) a gas and (s) a solid. Formulas show which atoms are joined, and no multiple bonds.", "caveat": "In rev-vdW-DF2's tests of this slab with Cl, CO and an adatom, a finer k-mesh than the energies' moved an energy of adsorption by up to 0.03 eV (1.9%), a wider cell (where the site was the same) by 0.01 eV (0.7%), and more held layers by 0.05 eV (3.6%), where the percentages are of those energies' mean size. The film is taken to be this form of the crystal, though it may grow in another, or be amorphous.", "series": ["Thermal ALD on D0₂₃-ZrAl₃(110) with Al(CH3)2Cl and then H2, in which the metal's precursor changes", "Thermal ALD on D0₂₃-ZrAl₃(110) from ZrCpCl3, in which the co-reactant changes", "Thermal ALD from ZrCpCl3 and Al(CH3)2Cl and then H2, in which the film or its face changes"], "conditions": "ZrCpCl3 at 10 Pa for 2 s, then Al(CH3)2Cl at 100 Pa for 10 s, then H2 at 100 Pa for 10 s, each followed by 5 s in vacuum. Single Al(CH3)2Cl units are in equilibrium with larger molecules, which are taken to land as such units with no barrier.", "method": {"slab": "The slab was cut from the crystal at rev-vdW-DF2's lattice (a = 4.007, c = 17.296 Å), and is 8.6 Å thick, with its lowest 57% of atoms held and Al outermost. In rev-vdW-DF2 it had the lowest surface energy of 26 endings of 5 low-index faces that aren't polar, each in its smallest cell, at chemical potentials midway between those of the film's equilibria with its two neighbouring solids.", "dft": "Plane-wave PAW DFT in our DFT code. Each adsorbed fragment and each step was calculated alone on a slab about 11 to 14 Å wide. Learned potentials proposed poses and paths, and rev-vdW-DF2 gave the structures and the adsorbates' harmonic vibrations. r²SCAN+rVV10, optB88-vdW and RPBE are single points on those. optB88-vdW is close kin to rev-vdW-DF2, so their agreement shows little. RPBE has no dispersion, and can leave a molecule unbound on those structures, which acts as a false barrier to its landing, so its kinetics means little for bulky precursors.", "network": "The steps were listed by rule: the loss of each ligand, the scissions of small fragments, chosen transfers of H and of ligands, and the ways to volatile products. A step outside that list may be faster. A metal complex or silane that any of our cycles doses is taken only in the pose in which it lands, even where a step makes it on the face. Some have a form that is lower by 0.2 to about 2 eV, so such a step can be far too slow. A larger ligand breaks down only by the one or two routes that a rough search with the learned potential PET-MAD found easiest, and takes H in one order. That choice matters: for one Ru precursor, adding other cycles' carbon fragments cut the growth 7 to 600 times, and the precursor's own deposition thousands of times. The co-reactant by itself runs on all this cycle's steps, which depend on the precursor's ligands, so its own deposit, and whether growth counts as self-limited, can differ greatly between cycles on one face.", "rates": "Harmonic transition-state theory, on the adsorbates' own modes less a saddle's lowest, with those under 50 cm⁻¹ raised to that, and ideal gases with their full entropy. There's no tunnelling, and equivalent paths count once. Diffusion and a molecule's landing in its adsorbed state are assumed to have no barrier. An atom joins or leaves a solid, with no barrier, as a bare adatom. On a flat face a lone one usually lies well above the solid, so the last ligand may leave more easily at a real step or island. A metal atom can also do so with one of the face's O, as at a kink, and in a further run with one halogen. Either can give etching, which may or may not be real. Where DFT's layers of a compound film's own elements, or of Al or Zn, gather into islands, atoms also pass straight between those and the solids, which can speed etching as well as growth, though a step's values are a lone adatom's. Other atoms first have to leave theirs.", "simulation": "Our own mean-field rate equations, with 15 sites a nm² and nothing fitted to measurements, ran from the clean face for up to 100 cycles. Residues can go on building up for thousands, so even a growth that isn't marked as still changing may later fall, or stop. By-products never return, one with a metal, Si or B but no C or H leaves no faster than its vapour pressure in that functional allows (where it isn't also a reactant, and the calculated solids and 100 Pa of O2 can make it up; RPBE's is often many powers of ten above the others', and can give false etching), and the face keeps its structure. In a cycle, residues stay on top and block the face, and a solid that their chemical potentials favour is only noted. The precursor was also run by itself, on the steps that all its cycles on this face share, and once more with its metal's carbides, nitrides, oxides and phosphides free to grow and one atomic layer of the film within reach. Any carbon of its own can also become graphite, with no barrier, in a third such run, and in no other. In those three its own O, and its N except on a nitride, are crowded as its other fragments are. No other solid has a surface of its own, so the model can miss the growth of an oxide that ends a real window. The cycles ended sooner only where they repeated exactly, or were very slow to integrate. Any others are marked as still changing if their deposit varied by over 5% plus 0.005 atoms a nm² in the last 30, unless they swing. A swing's mean can depend on the time steps. The metal and each calculated compound of the film's two elements can grow, with no barrier to nucleation or to mixing, though a bare metal atom reaches a compound only through its pure solid, and one atomic layer of the earlier film can react in each cycle, or in the whole of a reactant's run by itself. Many windows rest on that depth. Bare foreign adatoms that are under 1e-20 a site name no solid, unless the face also holds islands of them, or bare carbon chains.", "crowding": "A fragment's binding weakens as in DFT's layers of it, or of one with the same two or more atoms other than H, and steeply beyond the densest, which a small cell can make too sharp for a large ligand. Any other, and NH3, is raised by the layer's spreading pressure times its van der Waals footprint, and if it's volatile by at most its binding. Any attraction in DFT's layers is left out, unless single atoms gather into islands. A gas with a calculated vapour pressure counts as volatile above 1e-4 Pa, a sharp switch that can itself start or stop the growth. Only this cycle's own layers lend their curves, so another cycle on this face may crowd the same fragment differently. A molecule that may lie on top of the layer takes almost no room, so one that evaporates slowly can pile up past a layer. A metal complex's saddle is raised as its reactants are, and any other by the mean of its two sides. There are no hydrogen bonds between unlike species, so NH3 and H2O are hindered too much. In 5678 of our rev-vdW-DF2 calculations of a fragment or a saddle in a layer of another, made after this rule was chosen, the mean rise was 0.52 eV, and 0.80 eV by this rule, whose mean error was 0.50 eV (77% of the rises' mean size). 40% of those layers were of O, CO, Cl or F, and 75% on pure metals. A full layer can jam, since a step's products need their whole size in it, which can give a false lack of growth. Growth can be very sensitive to those sizes: making one residue 7% smaller cut one cycle's a hundredfold, and giving fragments that differ only in H their own sizes, in place of one, moved some onsets by over 200 K, in several functionals alike. The model also assumes that H crowds only H, that bare metal atoms crowd only each other, that a co-reactant's own O, N, halogen, Si, B, Al or Zn species crowd only each other (but for O beside a halide or oxide precursor), and that all the rest crowd each other. In DFT's layers those groups do crowd each other. The assumption stands in for a real layer's defects and for reactions on top of it, so the groups' amounts can add up to more than a real face holds. One further run has a single group. Where a layer was calculated in two cells, and its lone fragment binds more strongly in the wider one than in the narrower, that gain is left out, as is any smaller repulsion."}, "checks_against_measurements": ["This model missed our pass mark against published processes (70% of each outcome right, and temperatures within 50 K, better than guessing their median and 75% in order). So did an earlier version, whose cases guided its changes. It ran at its own doses, on flat faces, and is fitted to no case, but wasn't built blind to any. Growth counted, self-limited or not, at any temperature that the paper tried, unless one foreign solid stayed favoured. The figures are rev-vdW-DF2's. Its new cases are too few for a pass. Of 6 processes that grew the metal, it grew it in 3, but all of those are just old cases with one more dose. In 6 that grew an oxide or a nitride, it grew no metal, but nothing else either. For 7 precursors, its temperatures of decomposition were a mean 219 K from the published ones (42% of the absolute temperature; +162 K with its sign), or 120 K (23%; +40 K) if their carbon can become graphite, against 85 K for guessing their median. Many of the published ones are only upper bounds, and one is disputed. On the old cases, which are no test of the changes, it grew the metal in 19 of the 24 that did (RPBE in 4, and rev-vdW-DF2 in 2 if every adsorbate crowds every other), and wrongly in 3 of the 11 that didn't. It was off by 78 K (16%; +58 K) in 18 lowest reported temperatures of growth, against 47 K for guessing, and by 267 K (50%; +255 K) in 8 of decomposition, or 126 K (24%; +37 K) with graphite, against 86 K. Temperatures outside 50 to 650 °C count as those ends, and without graphite 9 of the 15 precursors didn't decompose below 650 °C. Most of the processes that grew the metal burn the ligands of Ru, Rh or Ir, and none confirms the model's growth from a chloride, or of a silicide or an aluminide.", "The model also missed our pass mark on published processes for Co, Cu, Ni, Pt, W and four nitrides, with no silicide or aluminide among them. They were listed beforehand, but the model was then changed after runs on closely related cycles, and a few weren't calculated. In rev-vdW-DF2 it grew the metal in 13 of 15 that did (7 if every adsorbate crowds every other, and 4 in RPBE), though two of those were only a Cu precursor's own decomposition. The count stayed at 13 until more of nitrogen's steps were added, which made it 14, but that came after these results had been seen, so the gain is no test. It grew the metal in just 2 of 12 more that had been set aside as poorer tests. It grew a conducting nitride in 2 of 10 that did, and only from 450 °C. Of 28 that gave an oxide, another nitride or nothing, it wrongly grew the conductor in 11 (4 with that crowding), and nothing in 14. With O₂ or O₃ as the only co-reactant, all 12 processes of Co, Cu, Ni and W really gave oxides, but it gave the metal in 7. It was off by a mean 122 K (23% of the absolute temperature; +89 K with its sign) in 11 lowest reported temperatures of growth, most of all on the nitrides, against 79 K for guessing their median. In 11 temperatures of decomposition, many only bounds and none on Cu or Ni, it was off by 264 K (51%; +264 K), or 135 K (26%; +84 K) with graphite, against 66 K. Those figures count as 650 °C the 2 that didn't grow below that, and the 7 that didn't decompose (1 with graphite).", "Against the tabulated enthalpies of 26 whole reactions of 12 precursors (halides, carbonyls and RuO₄), for each molecule of precursor, the mean absolute error was 1.57 eV (47% of the mean size) in rev-vdW-DF2, 1.59 (47%) in r²SCAN+rVV10, 1.94 (57%) in optB88-vdW and 1.76 (52%) in RPBE. Every one was too far uphill in every method, so the methods' spread doesn't show this error. VASP repeated three of them in all but RPBE, and was a further 0.05 to 0.36 eV uphill (2% to 13% of the error). In rev-vdW-DF2, 93 differences between them of over 0.3 eV (5.1 on average) were 15% off, and 95% had the right sign. So rev-vdW-DF2 missed our pass mark (0.5 eV and 15%). For 3 that burn two precursors' ligands, the mean absolute error was 5.53 eV (8.9% of the mean size) in rev-vdW-DF2, 4.46 (7.1%) in r²SCAN+rVV10, 5.67 (9.1%) in optB88-vdW and 4.88 (7.8%) in RPBE. So rev-vdW-DF2 missed our pass mark (the same).", "Against 15 barriers of small molecules on Ru, Rh, Ir and NiAl, derived from measurements (three are those of functionals that match molecular beams, one of them RPBE), the mean absolute error was 0.41 eV (46% of the mean size) in rev-vdW-DF2, 0.50 (55%) in r²SCAN+rVV10, 0.35 (39%) in optB88-vdW and 0.16 (18%) in RPBE. On average rev-vdW-DF2 put the 7 from the gas 0.56 eV (77%) too low, the 5 splittings on the surface 0.29 eV (31%) too low and the 3 recombinations 0.28 eV (22%) too high. In rev-vdW-DF2, 29 differences between them of over 0.2 eV (0.87 on average) were 58% off, and 86% had the right sign. So rev-vdW-DF2 missed our pass mark (0.2 eV and 25%, with differences under 50% off and 85% right in sign). RPBE met it. Trends between faces are barely tested. No measured case had a halogen, a precursor or a large ligand, or was on Mo or a silicide.", "Against 9 binding energies of H, O and small molecules on Ru, Rh and Ir, derived from measurements, the mean absolute error was 0.33 eV (29% of the mean size) in rev-vdW-DF2, 0.49 (43%) in r²SCAN+rVV10, 0.33 (29%) in optB88-vdW and 0.29 (25%) in RPBE. In rev-vdW-DF2, all of them were too strong. RPBE's error is mostly that of NH₃ and two alkanes, which it binds too weakly or not at all. In rev-vdW-DF2, 7 differences between them of over 0.2 eV (0.61 on average) were 25% off, and 100% had the right sign. So rev-vdW-DF2 missed our pass mark (0.2 eV and 25%, with differences under 50% off and 85% right in sign). Trends between faces are barely tested. No measured case had a halogen, a precursor or a large ligand, or was on Mo or a compound."], "this_network": {"fragments": 77, "steps": {"with a saddle": 110, "with no saddle on their lowest proposed path": 3, "with an estimated top": 5, "dropped, since a fragment of theirs falls apart by itself": 1}, "layers": 13}, "how_steps_are_given": "Each functional's list is the reaction energy and the barrier (electronic, in eV), and log10 of the rate constant per second at 200, 300 and 400 °C. All are for the bare face, and count from reactants that lie apart, so crowding changes them. A rate is the constant times each reactant's coverage, and a landing's is for one site at its dose's pressure. The bonds and the prefactor are rev-vdW-DF2's, and the prefactor goes with the electronic barrier at 300 °C. The lists of fastest steps rank only scissions, chosen transfers and desorption, and not additions or most other reverse steps, which may be faster.", "cycle": {"simulation": "rev-vdW-DF2's at 400 °C", "outcome": "no growth of ZrAl3, with solid ZrC favoured", "route": "A closed route for one unit of film, which doesn't run at any useful rate. It's pieced together from the commonest steps in any of that simulation's cycles, with a preference for taking up a co-reactant and for ordinary by-products. On balance this route takes up no H2. It builds more of a large ligand than it takes up, by running that ligand's breakdown backwards. That is unlikely to be real, as the listed steps can make few other large molecules.", "net": {"reaction": "ZrCpCl3(g) + 99/16 [Al(CH3)2Cl]2(g) → ZrAl3(s) + 17/4 Al(CH3)2Cp(g) + 41/8 AlCl3(g) + 65/4 H2(g)", "electronic energy, and free energy at 200, 300 and 400 °C with each gas at 1 bar, in eV": {"rev-vdW-DF2": [18.32, 5.48, 3.41, 1.34], "r²SCAN+rVV10": [20.72, 7.88, 5.82, 3.75], "optB88-vdW": [19.26, 6.42, 4.36, 2.28], "RPBE": [17.94, 5.1, 3.03, 0.96]}, "agreement": "The functionals agree on the sign at 300 °C, where they differ by up to 2.79 eV, or 67% of its mean size."}, "doses": [{"dose": "ZrCpCl3", "sum": "3 ZrAl3(s) + ZrCpCl3(g) → 4 ZrAl2(s) + AlCl3(g) + cyclo[CCCHCHCH]* + H2(g)", "steps": [{"step": "ZrCpCl3(g) → ZrCpCl3*", "rev-vdW-DF2": [-1.64, 0.0, 3.7, 3.7, 3.6], "r²SCAN+rVV10": [-1.73, 0.0, 3.7, 3.7, 3.6], "optB88-vdW": [-1.66, 0.0, 3.7, 3.7, 3.6], "RPBE": [-0.15, 0.0, -0.9, -0.9, -0.9]}, {"step": "ZrCpCl3* → Zr(cyclo[CCHCHCHCH])Cl3* + H*", "note": "In DFT further bonds parted beyond its top.", "rev-vdW-DF2": [-0.26, 0.88, 4.7, 6.0, 7.0], "r²SCAN+rVV10": [-0.29, 0.9, 4.4, 5.8, 6.8], "optB88-vdW": [-0.23, 0.94, 4.1, 5.5, 6.6], "RPBE": [-0.05, 1.04, 3.0, 4.6, 5.8], "bonds_at_the_saddle": "C–H 1.49 Å", "log10_prefactor": 13.8}, {"step": "Zr(cyclo[CCHCHCHCH])Cl3* → ZrCl3* + cyclo[CCHCHCHCH]*", "rev-vdW-DF2": [1.02, 1.48, -1.0, 1.7, 3.6], "r²SCAN+rVV10": [1.18, 1.65, -2.8, 0.3, 2.4], "optB88-vdW": [0.98, 1.39, 0.0, 2.6, 4.4], "RPBE": [0.67, 1.13, 2.7, 4.8, 6.3], "bonds_at_the_saddle": "Zr–C 4.09 Å", "log10_prefactor": 14.7}, {"step": "cyclo[CCHCHCHCH]* → cyclo[CCCHCHCH]* + H*", "rev-vdW-DF2": [-0.02, 0.97, 3.9, 5.4, 6.5], "r²SCAN+rVV10": [-0.03, 0.94, 4.2, 5.6, 6.7], "optB88-vdW": [0.04, 1.06, 2.9, 4.6, 5.8], "RPBE": [0.32, 1.26, 0.8, 2.8, 4.3], "bonds_at_the_saddle": "C–H 1.59 Å", "log10_prefactor": 14.0}, {"step": "ZrCl3* → ZrCl2* + Cl*", "rev-vdW-DF2": [-0.16, 0.39, 8.4, 9.1, 9.6], "r²SCAN+rVV10": [-0.21, 0.43, 8.0, 8.8, 9.3], "optB88-vdW": [-0.16, 0.39, 8.4, 9.2, 9.7], "RPBE": [-0.35, 0.36, 8.7, 9.4, 9.8], "bonds_at_the_saddle": "Zr–Cl 3.37 Å", "log10_prefactor": 12.5}, {"step": "ZrCl2* → ZrCl* + Cl*", "rev-vdW-DF2": [0.1, 0.7, 5.1, 6.4, 7.3], "r²SCAN+rVV10": [0.11, 0.77, 4.4, 5.8, 6.8], "optB88-vdW": [0.1, 0.69, 5.2, 6.5, 7.4], "RPBE": [0.0, 0.65, 5.7, 6.9, 7.7], "bonds_at_the_saddle": "Zr–Cl 3.36 Å", "log10_prefactor": 12.6}, {"step": "ZrCl* → Zr* + Cl*", "rev-vdW-DF2": [0.76, 1.24, -0.8, 1.5, 3.1], "r²SCAN+rVV10": [0.78, 1.34, -1.9, 0.6, 2.3], "optB88-vdW": [0.79, 1.25, -0.9, 1.4, 3.0], "RPBE": [0.86, 1.34, -1.9, 0.6, 2.4], "bonds_at_the_saddle": "Zr–Cl 3.53 Å", "log10_prefactor": 12.4}, {"step": "2 H* → H2*", "note": "Its top is the highest of several saddles.", "rev-vdW-DF2": [0.5, 1.0, 2.9, 4.7, 6.0], "r²SCAN+rVV10": [0.6, 1.1, 1.8, 3.8, 5.2], "optB88-vdW": [0.48, 1.07, 2.1, 4.1, 5.5], "RPBE": [0.38, 1.03, 2.6, 4.5, 5.8], "bonds_at_the_saddle": "H–H 1.08 Å", "log10_prefactor": 13.5}, {"step": "H2* → H2(g)", "rev-vdW-DF2": [0.06, 0.06, 11.4, 11.4, 11.3], "r²SCAN+rVV10": [0.05, 0.05, 11.5, 11.4, 11.4], "optB88-vdW": [0.07, 0.07, 11.3, 11.3, 11.2], "RPBE": [-0.01, 0.0, 12.1, 11.9, 11.8], "log10_prefactor": 11.9}, {"step": "Zr* → Zr(s)", "reaction_energy_eV": {"rev-vdW-DF2": -0.55, "r²SCAN+rVV10": -0.43, "optB88-vdW": -0.56, "RPBE": -0.34}}, {"step": "ZrAl3(s) → ZrAl2(s) + Al*", "times": "3", "reaction_energy_eV": {"rev-vdW-DF2": 0.38, "r²SCAN+rVV10": 0.33, "optB88-vdW": 0.37, "RPBE": 0.32}}, {"step": "Zr(s) + Al* → ZrAl(s)", "reaction_energy_eV": {"rev-vdW-DF2": -0.96, "r²SCAN+rVV10": -1.11, "optB88-vdW": -0.94, "RPBE": -0.94}}, {"step": "ZrAl(s) + Al* → ZrAl2(s)", "reaction_energy_eV": {"rev-vdW-DF2": -0.69, "r²SCAN+rVV10": -0.85, "optB88-vdW": -0.66, "RPBE": -0.66}}, {"step": "Al* + Cl* → AlCl*", "rev-vdW-DF2": [0.34, 0.62, 6.2, 7.3, 8.1], "r²SCAN+rVV10": [0.29, 0.7, 5.2, 6.5, 7.5], "optB88-vdW": [0.33, 0.59, 6.4, 7.5, 8.3], "RPBE": [0.24, 0.61, 6.2, 7.4, 8.2], "bonds_at_the_saddle": "Al–Cl 2.81 Å", "log10_prefactor": 12.7}, {"step": "AlCl* + Cl* → AlCl2*", "rev-vdW-DF2": [-0.1, 0.17, 10.8, 11.2, 11.4], "r²SCAN+rVV10": [-0.02, 0.27, 9.8, 10.3, 10.6], "optB88-vdW": [-0.12, 0.15, 11.0, 11.3, 11.5], "RPBE": [-0.02, 0.21, 10.3, 10.8, 11.0], "bonds_at_the_saddle": "Al–Cl 3.08 Å", "log10_prefactor": 12.6}, {"step": "AlCl2* + Cl* → AlCl3*", "rev-vdW-DF2": [0.02, 0.16, 10.7, 11.0, 11.2], "r²SCAN+rVV10": [-0.03, 0.16, 10.6, 10.9, 11.1], "optB88-vdW": [-0.02, 0.15, 10.8, 11.1, 11.3], "RPBE": [0.08, 0.23, 9.9, 10.3, 10.6], "bonds_at_the_saddle": "Al–Cl 2.97 Å", "log10_prefactor": 12.4}, {"step": "AlCl3* → AlCl3(g)", "rev-vdW-DF2": [2.21, 2.21, -6.4, -2.5, 0.3], "r²SCAN+rVV10": [2.31, 2.31, -7.4, -3.3, -0.4], "optB88-vdW": [2.2, 2.2, -6.2, -2.3, 0.4], "RPBE": [1.38, 1.38, 2.5, 4.9, 6.5], "log10_prefactor": 17.0}]}, {"dose": "Al(CH3)2Cl", "sum": "4 ZrAl2(s) + 99/16 [Al(CH3)2Cl]2(g) + cyclo[CCCHCHCH]* → 4 ZrAl3(s) + 17/4 Al(CH3)2Cp(g) + 33/8 AlCl3(g) + 61/4 H2(g)", "steps": [{"step": "[Al(CH3)2Cl]2(g) → 2 Al(CH3)2Cl*", "times": "99/16", "rev-vdW-DF2": [-1.64, 0.0, 4.4, 2.6, 1.0], "r²SCAN+rVV10": [-1.8, 0.0, 4.7, 3.8, 2.2], "optB88-vdW": [-1.51, 0.0, 4.5, 3.0, 1.4], "RPBE": [-0.26, 0.0, -1.4, -3.3, -4.6]}, {"step": "Al(CH3)2Cl* → Al(CH3)Cl* + CH3*", "times": "99/8", "note": "Its lowest proposed path had no saddle. Any further barrier is the height of a pose on that path over the lowest one.", "rev-vdW-DF2": [-0.04, 0.0, 13.0, 13.1, 13.1], "r²SCAN+rVV10": [0.04, 0.04, 13.0, 13.1, 13.0], "optB88-vdW": [-0.05, 0.0, 13.0, 13.1, 13.1], "RPBE": [-0.2, 0.0, 13.0, 13.1, 13.1], "log10_prefactor": 13.1}, {"step": "Al(CH3)Cl* → Al(CH3)* + Cl*", "times": "17/4", "rev-vdW-DF2": [-0.05, 0.12, 11.5, 11.7, 11.9], "r²SCAN+rVV10": [-0.11, 0.16, 11.1, 11.4, 11.6], "optB88-vdW": [-0.01, 0.13, 11.5, 11.7, 11.9], "RPBE": [-0.1, 0.11, 11.7, 11.9, 12.0], "bonds_at_the_saddle": "Al–Cl 3.12 Å", "log10_prefactor": 12.8}, {"step": "Al(CH3)Cl* → AlCl* + CH3*", "times": "4", "rev-vdW-DF2": [0.43, 0.43, 8.0, 8.7, 9.2], "r²SCAN+rVV10": [0.41, 0.41, 8.1, 8.8, 9.3], "optB88-vdW": [0.43, 0.43, 7.9, 8.6, 9.1], "RPBE": [0.32, 0.41, 7.9, 8.7, 9.2], "bonds_at_the_saddle": "Al–C 2.50 Å", "log10_prefactor": 12.5}, {"step": "AlCl* → Al* + Cl*", "times": "4", "rev-vdW-DF2": [-0.34, 0.27, 9.5, 10.0, 10.3], "r²SCAN+rVV10": [-0.29, 0.42, 7.9, 8.7, 9.2], "optB88-vdW": [-0.33, 0.27, 9.5, 10.0, 10.3], "RPBE": [-0.24, 0.37, 8.5, 9.1, 9.6], "bonds_at_the_saddle": "Al–Cl 2.81 Å", "log10_prefactor": 12.4}, {"step": "Al(CH3)Cl* + Cl* → Al(CH3)Cl2*", "times": "33/8", "rev-vdW-DF2": [0.0, 0.13, 11.2, 11.4, 11.6], "r²SCAN+rVV10": [-0.01, 0.15, 10.9, 11.2, 11.4], "optB88-vdW": [-0.04, 0.1, 11.5, 11.7, 11.8], "RPBE": [0.07, 0.18, 10.6, 10.9, 11.2], "bonds_at_the_saddle": "Al–Cl 3.16 Å", "log10_prefactor": 12.5}, {"step": "Al(CH3)Cl2* → AlCl2* + CH3*", "times": "33/8", "rev-vdW-DF2": [0.34, 0.34, 8.9, 9.5, 9.9], "r²SCAN+rVV10": [0.4, 0.4, 9.1, 9.6, 10.0], "optB88-vdW": [0.34, 0.34, 8.7, 9.3, 9.7], "RPBE": [0.23, 0.34, 8.6, 9.3, 9.7], "bonds_at_the_saddle": "Al–C 2.47 Å", "log10_prefactor": 12.4}, {"step": "AlCl2* + Cl* → AlCl3*", "times": "33/8", "values": "as above"}, {"step": "AlCl3* → AlCl3(g)", "times": "33/8", "values": "as above"}, {"step": "ZrAl2(s) + Al* → ZrAl3(s)", "times": "4", "reaction_energy_eV": {"rev-vdW-DF2": -0.38, "r²SCAN+rVV10": -0.33, "optB88-vdW": -0.37, "RPBE": -0.32}}, {"step": "CH3* → CH2* + H*", "times": "65/4", "rev-vdW-DF2": [-0.19, 1.27, -0.1, 2.0, 3.5], "r²SCAN+rVV10": [-0.21, 1.28, -0.2, 1.9, 3.4], "optB88-vdW": [-0.19, 1.35, -0.9, 1.3, 2.9], "RPBE": [-0.04, 1.44, -1.8, 0.6, 2.3], "bonds_at_the_saddle": "C–H 1.62 Å", "log10_prefactor": 13.2}, {"step": "CH2* → CH* + H*", "times": "65/4", "rev-vdW-DF2": [0.4, 1.18, 2.0, 3.9, 5.3], "r²SCAN+rVV10": [0.32, 1.28, 0.9, 3.1, 4.6], "optB88-vdW": [0.4, 1.22, 1.6, 3.6, 5.0], "RPBE": [0.58, 1.36, 0.1, 2.4, 4.0], "bonds_at_the_saddle": "C–H 1.75 Å", "log10_prefactor": 14.3}, {"step": "2 CH* → C2H2*", "times": "13/2", "rev-vdW-DF2": [-0.13, 0.97, 2.0, 3.8, 5.0], "r²SCAN+rVV10": [-0.02, 1.27, -1.2, 1.1, 2.8], "optB88-vdW": [-0.02, 1.03, 1.3, 3.3, 4.6], "RPBE": [-0.18, 0.96, 2.1, 3.9, 5.1], "bonds_at_the_saddle": "C–C 2.19 Å", "log10_prefactor": 12.3}, {"step": "C2H2* → CHC* + H*", "times": "13/2", "rev-vdW-DF2": [0.8, 1.63, -2.1, 0.7, 2.7], "r²SCAN+rVV10": [0.99, 1.89, -4.8, -1.6, 0.7], "optB88-vdW": [0.78, 1.61, -1.8, 0.9, 2.8], "RPBE": [0.84, 1.67, -2.4, 0.4, 2.4], "bonds_at_the_saddle": "C–H 1.92 Å", "log10_prefactor": 15.1}, {"step": "CHC* + CH* → CHCHC*", "times": "13/4", "rev-vdW-DF2": [-0.54, 0.82, 3.9, 5.4, 6.5], "r²SCAN+rVV10": [-0.48, 0.86, 3.4, 5.1, 6.2], "optB88-vdW": [-0.48, 0.84, 3.6, 5.2, 6.3], "RPBE": [-0.64, 0.81, 3.9, 5.5, 6.5], "bonds_at_the_saddle": "C–C 2.09 Å", "log10_prefactor": 12.6}, {"step": "CHCHC* + CHC* → CCHCHCHC*", "times": "13/4", "rev-vdW-DF2": [-0.3, 0.87, 3.7, 5.3, 6.4], "r²SCAN+rVV10": [-0.37, 0.97, 2.6, 4.4, 5.7], "optB88-vdW": [-0.36, 0.88, 3.5, 5.2, 6.3], "RPBE": [-0.44, 0.95, 2.8, 4.6, 5.8], "bonds_at_the_saddle": "C–C 2.12 Å", "log10_prefactor": 12.9}, {"step": "CCHCHCHC* → cyclo[CCCHCHCH]*", "times": "13/4", "rev-vdW-DF2": [-0.64, 0.34, 9.3, 10.0, 10.4], "r²SCAN+rVV10": [-0.59, 0.44, 8.2, 9.1, 9.6], "optB88-vdW": [-0.51, 0.4, 8.7, 9.4, 10.0], "RPBE": [-0.65, 0.3, 9.8, 10.3, 10.7], "bonds_at_the_saddle": "C–C 2.25 Å", "log10_prefactor": 13.0}, {"step": "cyclo[CCCHCHCH]* + H* → cyclo[CCHCHCHCH]*", "times": "17/4", "rev-vdW-DF2": [0.02, 1.0, 2.6, 4.5, 5.8], "r²SCAN+rVV10": [0.03, 0.97, 2.9, 4.7, 6.0], "optB88-vdW": [-0.04, 1.03, 2.3, 4.2, 5.6], "RPBE": [-0.32, 0.94, 3.1, 4.9, 6.2], "bonds_at_the_saddle": "C–H 1.59 Å", "log10_prefactor": 13.2}, {"step": "cyclo[CCHCHCHCH]* + H* → (Cp)*", "times": "17/4", "rev-vdW-DF2": [-0.28, 0.95, 3.2, 4.9, 6.1], "r²SCAN+rVV10": [-0.3, 0.99, 2.8, 4.5, 5.8], "optB88-vdW": [-0.25, 1.07, 1.9, 3.8, 5.2], "RPBE": [-0.3, 1.12, 1.4, 3.4, 4.9], "bonds_at_the_saddle": "C–H 1.67 Å", "log10_prefactor": 13.2}, {"step": "Al(CH3)* + (Cp)* → Al(CH3)(Cp)*", "times": "17/4", "note": "Its lowest proposed path had no saddle. Any further barrier is the height of a pose on that path over the lowest one.", "rev-vdW-DF2": [0.25, 0.25, 9.6, 10.1, 10.5], "r²SCAN+rVV10": [0.31, 0.31, 8.9, 9.5, 10.0], "optB88-vdW": [0.24, 0.24, 9.7, 10.2, 10.6], "RPBE": [0.41, 0.41, 7.9, 8.7, 9.3], "log10_prefactor": 12.3}, {"step": "Al(CH3)(Cp)* + CH3* → Al(CH3)2(Cp)*", "times": "17/4", "rev-vdW-DF2": [0.05, 0.05, 10.5, 10.6, 10.7], "r²SCAN+rVV10": [-0.04, 0.0, 11.4, 11.3, 11.3], "optB88-vdW": [0.08, 0.08, 10.2, 10.4, 10.5], "RPBE": [0.28, 0.28, 8.2, 8.7, 9.0], "bonds_at_the_saddle": "Al–C 2.35 Å", "log10_prefactor": 11.1}, {"step": "Al(CH3)2(Cp)* → Al(CH3)2Cp(g)", "times": "17/4", "rev-vdW-DF2": [1.44, 1.44, 4.2, 6.7, 8.5], "r²SCAN+rVV10": [1.59, 1.59, 2.7, 5.5, 7.4], "optB88-vdW": [1.38, 1.38, 4.9, 7.3, 9.0], "RPBE": [0.12, 0.12, 13.0, 13.1, 13.1], "log10_prefactor": 19.4}, {"step": "2 H* → H2*", "times": "61/4", "values": "as above"}, {"step": "H2* → H2(g)", "times": "61/4", "values": "as above"}]}]}, "competing_reactions": {"fastest_steps_of_each_reactant_and_ligand": {"ZrCpCl3*": [{"step": "ZrCpCl3* → ZrCpCl2* + Cl*", "rev-vdW-DF2": [-0.51, 0.1, 11.6, 11.8, 11.9], "r²SCAN+rVV10": [-0.52, 0.12, 11.4, 11.6, 11.7], "optB88-vdW": [-0.47, 0.11, 11.5, 11.7, 11.9], "RPBE": [-0.65, 0.07, 11.9, 12.1, 12.2], "bonds_at_the_saddle": "Zr–Cl 3.22 Å", "log10_prefactor": 12.7}, {"step": "ZrCpCl3* + Al(CH3)2* → ZrCpCl2* + Al(CH3)2Cl*", "rev-vdW-DF2": [-0.53, 0.16, 10.2, 10.5, 10.7], "r²SCAN+rVV10": [-0.56, 0.19, 9.9, 10.3, 10.5], "optB88-vdW": [-0.52, 0.12, 10.6, 10.8, 11.0], "RPBE": [-0.59, 0.23, 9.4, 9.9, 10.2], "bonds_at_the_saddle": "Zr–Cl 3.45 Å, Cl–Al 3.01 Å", "log10_prefactor": 11.9}, {"step": "ZrCpCl3* + Al* → ZrCpCl2* + AlCl*", "rev-vdW-DF2": [-0.16, 0.58, 6.7, 7.7, 8.5], "r²SCAN+rVV10": [-0.23, 0.67, 5.7, 7.0, 7.8], "optB88-vdW": [-0.14, 0.58, 6.7, 7.7, 8.5], "RPBE": [-0.41, 0.59, 6.6, 7.7, 8.5], "bonds_at_the_saddle": "Zr–Cl 3.39 Å, Cl–Al 2.74 Å", "log10_prefactor": 12.9}, {"step": "ZrCpCl3* → ZrCpCl3(g)", "rev-vdW-DF2": [1.64, 1.64, 1.7, 4.6, 6.6], "r²SCAN+rVV10": [1.73, 1.73, 0.8, 3.8, 5.9], "optB88-vdW": [1.66, 1.66, 1.5, 4.4, 6.4], "RPBE": [0.15, 0.15, 13.0, 13.1, 13.1], "log10_prefactor": 19.0}], "Al(CH3)2Cl*": [{"step": "Al(CH3)2Cl* → Al(CH3)Cl* + CH3*", "values": "as above"}, {"step": "Al(CH3)2Cl* → Al(CH3)2* + Cl*", "rev-vdW-DF2": [0.02, 0.11, 11.6, 11.8, 11.9], "r²SCAN+rVV10": [0.04, 0.15, 11.2, 11.5, 11.6], "optB88-vdW": [0.05, 0.12, 11.5, 11.7, 11.9], "RPBE": [-0.06, 0.08, 11.8, 12.0, 12.1], "bonds_at_the_saddle": "Al–Cl 3.08 Å", "log10_prefactor": 12.7}, {"step": "Al(CH3)2Cl* → Al(CH3)2Cl(g)", "rev-vdW-DF2": [1.46, 1.46, 3.0, 5.5, 7.3], "r²SCAN+rVV10": [1.62, 1.62, 1.3, 4.1, 6.1], "optB88-vdW": [1.42, 1.42, 3.4, 5.8, 7.6], "RPBE": [0.6, 0.6, 12.1, 13.1, 13.1], "log10_prefactor": 18.3}], "H2*": [{"step": "H2* → H2(g)", "values": "as above"}, {"step": "H2* → 2 H*", "note": "Its top is the highest of several saddles.", "rev-vdW-DF2": [-0.5, 0.49, 5.4, 6.1, 6.6], "r²SCAN+rVV10": [-0.6, 0.51, 5.2, 6.0, 6.5], "optB88-vdW": [-0.48, 0.59, 4.4, 5.3, 5.9], "RPBE": [-0.38, 0.65, 3.7, 4.7, 5.4], "bonds_at_the_saddle": "H–H 1.08 Å", "log10_prefactor": 10.4}, {"step": "H2* + Cl* → HCl* + H*", "note": "Its top is the highest of several saddles.", "rev-vdW-DF2": [1.34, 1.49, -5.1, -2.6, -0.8], "r²SCAN+rVV10": [1.38, 1.57, -6.0, -3.3, -1.4], "optB88-vdW": [1.39, 1.57, -6.0, -3.3, -1.4], "RPBE": [1.29, 1.59, -6.3, -3.5, -1.6], "bonds_at_the_saddle": "H–H 1.24 Å, H–Cl 1.44 Å", "log10_prefactor": 10.5}], "(Cp)*": [{"step": "(Cp)* → cyclo[CCHCHCHCH]* + H*", "rev-vdW-DF2": [0.28, 1.22, 1.5, 3.5, 4.9], "r²SCAN+rVV10": [0.3, 1.29, 0.8, 2.9, 4.4], "optB88-vdW": [0.25, 1.32, 0.5, 2.7, 4.2], "RPBE": [0.3, 1.41, -0.5, 1.8, 3.4], "bonds_at_the_saddle": "C–H 1.67 Å", "log10_prefactor": 14.2}], "CH3*": [{"step": "CH3* → CH2* + H*", "values": "as above"}, {"step": "CH3* → CH3(g)", "rev-vdW-DF2": [2.19, 2.19, -6.6, -2.8, -0.2], "r²SCAN+rVV10": [2.03, 2.03, -5.0, -1.5, 1.0], "optB88-vdW": [2.19, 2.19, -6.7, -2.8, -0.2], "RPBE": [1.84, 1.84, -3.0, 0.2, 2.4], "log10_prefactor": 16.4}]}, "the_precursor_alone": {"about": "One dose and purge of the precursor on the clean face at 400 °C, in rev-vdW-DF2's simulation.", "gases_given_off_less_taken_up_per_nm2": {"ZrCpCl3(g)": -3.0, "H2(g)": 2.9, "ZrCl4(g)": 2.1, "AlCp(g)": 0.24, "AlCl(g)": 0.22, "C2H2(g)": 0.17, "AlCl3(g)": 0.08}, "left_on_each_nm2": {"CCHCHCC*": 0.76, "cyclo[CCCHCHCH]*": 0.72, "C*": 0.71, "Zr(cyclo[CCHCHCHCH])*": 0.54, "C2*": 0.4, "Zr(Cp)*": 0.3}, "one_of_its_routes": "ZrCpCl3(g) → 1/4 Zr(Cp)* + 3/4 ZrCl4(g) + 3/4 cyclo[CCCHCHCH]* + 3/4 H2(g)", "steps": [{"step": "ZrCpCl3(g) → ZrCpCl3*", "values": "as above"}, {"step": "ZrCpCl3* → ZrCpCl2* + Cl*", "times": "1/4", "values": "as above"}, {"step": "ZrCpCl3* → Zr(cyclo[CCHCHCHCH])Cl3* + H*", "times": "3/4", "values": "as above"}, {"step": "Zr(cyclo[CCHCHCHCH])Cl3* → ZrCl3* + cyclo[CCHCHCHCH]*", "times": "3/4", "values": "as above"}, {"step": "ZrCpCl2* → ZrCpCl* + Cl*", "times": "1/4", "rev-vdW-DF2": [-0.2, 0.39, 8.8, 9.5, 10.0], "r²SCAN+rVV10": [-0.21, 0.45, 8.1, 8.9, 9.5], "optB88-vdW": [-0.17, 0.39, 8.7, 9.4, 9.9], "RPBE": [-0.31, 0.36, 9.1, 9.8, 10.2], "bonds_at_the_saddle": "Zr–Cl 3.45 Å", "log10_prefactor": 12.9}, {"step": "ZrCpCl* → Zr(Cp)* + Cl*", "times": "1/4", "rev-vdW-DF2": [-0.09, 0.53, 7.4, 8.4, 9.1], "r²SCAN+rVV10": [-0.06, 0.61, 6.6, 7.7, 8.5], "optB88-vdW": [-0.09, 0.52, 7.5, 8.5, 9.2], "RPBE": [-0.23, 0.46, 8.2, 9.0, 9.6], "bonds_at_the_saddle": "Zr–Cl 3.46 Å", "log10_prefactor": 13.0}, {"step": "cyclo[CCHCHCHCH]* → cyclo[CCCHCHCH]* + H*", "times": "3/4", "values": "as above"}, {"step": "ZrCl3* + Cl* → ZrCl4*", "times": "3/4", "rev-vdW-DF2": [-0.47, 0.5, 7.4, 8.4, 9.0], "r²SCAN+rVV10": [-0.55, 0.57, 6.6, 7.7, 8.5], "optB88-vdW": [-0.49, 0.46, 7.9, 8.7, 9.3], "RPBE": [-0.35, 0.46, 7.9, 8.7, 9.3], "bonds_at_the_saddle": "Zr–Cl 5.70 Å", "log10_prefactor": 12.8}, {"step": "ZrCl4* → ZrCl4(g)", "times": "3/4", "rev-vdW-DF2": [2.44, 2.44, -7.7, -3.3, -0.3], "r²SCAN+rVV10": [2.6, 2.6, -9.4, -4.8, -1.6], "optB88-vdW": [2.44, 2.44, -7.7, -3.3, -0.3], "RPBE": [1.11, 1.11, 6.5, 8.4, 9.7], "log10_prefactor": 18.1}, {"step": "2 H* → H2*", "times": "3/4", "values": "as above"}, {"step": "H2* → H2(g)", "times": "3/4", "values": "as above"}]}, "by_thermodynamics": {"about": "Each reactant's most favourable overall reaction by itself or with the film, whatever its rate, among the calculated solids and this network's gases, by rev-vdW-DF2's free energy at 300 °C.", "ZrCpCl3": {"reaction": "19/13 ZrAl3(s) + ZrCpCl3(g) → 11/13 Al4C3(s) + AlCl3(s) + 32/13 ZrC(s) + 5/2 H2(g)", "electronic energy, and free energy at 200, 300 and 400 °C with each gas at 1 bar, in eV": {"rev-vdW-DF2": [-2.57, -3.41, -3.46, -3.52], "r²SCAN+rVV10": [-2.83, -3.67, -3.71, -3.77], "optB88-vdW": [-3.34, -4.19, -4.23, -4.29], "RPBE": [0.41, -0.43, -0.48, -0.54]}, "agreement": "The functionals agree on the sign at 300 °C, where they differ by up to 3.75 eV, or 126% of its mean size."}, "Al(CH3)2Cl": {"reaction": "6/13 ZrAl3(s) + Al(CH3)2Cl(g) → 0.5128 Al4C3(s) + 1/3 AlCl3(s) + 6/13 ZrC(s) + 3 H2(g)", "electronic energy, and free energy at 200, 300 and 400 °C with each gas at 1 bar, in eV": {"rev-vdW-DF2": [-0.19, -1.27, -1.38, -1.51], "r²SCAN+rVV10": [-0.2, -1.28, -1.39, -1.52], "optB88-vdW": [-0.44, -1.51, -1.63, -1.75], "RPBE": [1.14, 0.07, -0.05, -0.17]}, "agreement": "The functionals agree on the sign at 300 °C, where they differ by up to 1.58 eV, or 142% of its mean size."}, "H2": "none"}, "decomposition_in_the_gas": {"method": "Single points in Gaussian bases in our DFT code, on PBE0-D3(BJ) structures, for the single steps that a search with the learned potential OrbMol-v2 found likeliest. Saddles have transition-state theory's rates, and bonds that break without one a ceiling, from rejoining at every collision. The rates are for 10 Pa of the vapour in 100 Pa of N2, and are forward ones alone, so less is lost where the products rejoin. Surfaces, chains and routes of several steps aren't counted, and can be far faster. Against 5 measured rates of silanes' and aluminium alkyls' eliminations at high pressure, the rates were off by a mean factor of 18.1 in ωB97M-V, 19.8 in PBE0-D3(BJ) and 86.0 in r²SCAN-D4. As free-energy barriers, in ωB97M-V, 8 differences between them of over 0.2 eV (0.68 on average) were 29% off, and 100% had the right sign. So ωB97M-V missed our pass mark (tenfold, with differences under 50% off and 85% right in sign). No transition metal's rate was checked, nor the slowing at low pressure. These rates aren't in the simulation.", "ZrCpCl3": {"fastest_at_400_°C": "ZrCpCl3 → ZrCl3 + Cp", "log10 of a ceiling on the calculated channels' forward rate per second at 200, 300 and 400 °C": {"ωB97M-V": [-26.3, -18.4, -12.9], "PBE0-D3(BJ)": [-25.7, -17.9, -12.4], "r²SCAN-D4": [-24.3, -16.7, -11.4], "ωB97M(2)": [-27.6, -19.5, -13.8], "CCSD(T)": [-27.1, -19.1, -13.4]}}, "Al(CH3)2Cl": {"fastest_at_400_°C": "Al(CH3)2Cl → Al(CH3)Cl + CH3", "doubts": ["Some of these results are doubtful; see the notes after them."], "log10 of a ceiling on the calculated channels' forward rate per second at 200, 300 and 400 °C": {"ωB97M-V": [-21.8, -14.8, -9.9], "PBE0-D3(BJ)": [-19.4, -12.7, -8.2], "r²SCAN-D4": [-18.0, -11.5, -7.2], "ωB97M(2)": [-21.3, -14.4, -9.6], "CCSD(T)": [-20.6, -13.8, -9.1]}, "notes_on_the_results": {"doubts": ["The splitting of Al2(CH3)4Cl2 isn't counted as decomposition. In ωB97M-V, 0.942% of the formula units in 10 Pa are single Al(CH3)2Cl at 100 °C, and 100% at 400 °C. The total lacks their reactions with each other, and the oligomers' own channels."]}}, "H2": {"fastest_at_400_°C": "H2 → 2 H", "log10 of a ceiling on the calculated channels' forward rate per second at 200, 300 and 400 °C": {"ωB97M-V": [-39.8, -31.6, -25.8], "PBE0-D3(BJ)": [-38.0, -30.1, -24.5], "r²SCAN-D4": [-39.4, -31.3, -25.6], "ωB97M(2)": [-39.8, -31.6, -25.8], "CCSD(T)": [-40.2, -31.9, -26.1]}}}}, "simulated_growth": {"about": "Simulated every 25 °C. Growth is the metal's atoms a nm² in the last cycle, and counts from 0.15. It's unlimited, as in chemical vapour deposition, if it's over 30 or if a dose of the precursor by itself still deposits over a quarter as much after 200 to 1,900 s of it, on the shared steps, which lack any traps or routes that this cycle's add. That deposit may then still be changing, by tenfold or more. What one reactant deposits otherwise is named at about that share, and etching is a net loss of the metal. Such rates assume an endless supply of gas. Self-limited growth needn't be saturated, since the cycle may clear the residues that stop a reactant by itself. A window is where growth is self-limited, the metal's share of the deposit is within 9 at.% of the film's, the precursor doesn't go on depositing with its residues, and no foreign solid is named. One is named only if it's favoured at the end of every dose (in unlimited growth, of the precursor's), among the elements and the incomplete set of compounds, nearly all binary, that were calculated. The face also has to hold over one atom a nm² of each of its foreign elements, even if only in whole ligands, so a solid may be favoured within a window too. Of several, the one that gains most for each of its atoms is named, though another may be more stable. All four functionals put every checked deposition from a halide, a carbonyl or RuO4 too far uphill, by about half of its enthalpy's mean size, so a lack of growth, or etching, may be false even where they agree.", "doubt": "The precursor's carbon has no sink in the model's main runs, so any that stays shuts the face, and limits the growth by assumption. A lack of deposition by the precursor alone, or a window's upper end, is therefore no sign that it's stable. In the other limit, if its carbon can also become graphite with no barrier, which may be too easy, the precursor alone first goes on depositing at 450 °C in rev-vdW-DF2. Only bare C atoms and chains become graphite, so any other fragments can jam the face, and delay that by over 100 K. Up to 400 °C the film is etched as ZrCl4 in only some functionals (300 to 325 and 375 to 400 °C in optB88-vdW), so that may be their error.", "rev-vdW-DF2": {"outcomes": {"50 to 125 °C": "no growth of ZrAl3, with solid ZrC favoured", "150 to 200 °C": "no growth of ZrAl3, with solid C favoured", "225 to 450 °C": "no growth of ZrAl3, with solid ZrC favoured", "475 °C": "no growth of ZrAl3, with solid ZrC favoured; a dose converts or removes nearly all of the main solid within reach, so the amounts may depend on that assumed depth", "500 °C": "etching, with solid ZrC favoured; a dose converts or removes nearly all of the main solid within reach, so the amounts may depend on that assumed depth", "525 to 650 °C": "etching; a dose converts or removes nearly all of the main solid within reach, so the amounts may depend on that assumed depth"}, "°C": [100, 150, 200, 250, 300, 350, 400], "Zr in a cycle": [0, 0, 0, 0, -0.018, -0.07, -0.017], "Al in a cycle": [0, 0, 0, 0, -0.054, -0.21, -0.051], "Zr from the precursor alone, with no sink for its carbon": [0, 0, 0, 0, 0, 0, 0], "Zr from the precursor alone, if its residues can form solids, and its carbon graphite, with no barrier": [0, 0, 0, 0, 0, 0.0063, 0.038], "C left in broken ligands by its first dose": [0.019, 0.49, 2.1, 5.7, 9.6, 11, 12], "at_400_°C_where_the_cycles_give_no_growth": {"left_on_each_nm2": {"C*": 1.0, "cyclo[CCCHCHCH]*": 0.84, "CCHCHCC*": 0.72, "C2*": 0.54}, "most_limiting_step": "ZrCpCl* → ZrCl* + (Cp)*, in the dose and purge of ZrCpCl3. Its barrier on the bare face is 1.74 eV. Made ten times faster both ways, it raises the growth a few cycles later from -0.017 to 0.029, the most of 48 tried that pile up no residue. Over the last 20 of 200 more cycles the mean growth is 0.029 with that haste, and -0.017 without."}}, "r²SCAN+rVV10": {"outcomes": {"50 to 75 °C": "no growth of ZrAl3", "100 to 125 °C": "no growth of ZrAl3, with solid ZrC favoured", "150 °C": "no growth of ZrAl3, with solid Al4C3 favoured", "175 to 250 °C": "no growth of ZrAl3, with solid C favoured", "275 to 325 °C": "no growth of ZrAl3, with solid C favoured; the co-reactant by itself, from the clean face, goes on depositing its own metal", "350 to 450 °C": "the cycles deposit an excess of the co-reactant's metal, with solid C favoured; the co-reactant by itself, from the clean face, goes on depositing its own metal", "475 to 525 °C": "the cycles deposit an excess of the co-reactant's metal, off the film's composition, with solid C favoured; the co-reactant by itself, from the clean face, goes on depositing its own metal", "550 to 625 °C": "the cycles deposit an excess of the co-reactant's metal, off the film's composition; the co-reactant by itself, from the clean face, goes on depositing its own metal", "650 °C": "the cycles deposit an excess of the co-reactant's metal, off the film's composition; a dose converts or removes nearly all of the main solid within reach, so the amounts may depend on that assumed depth; the co-reactant by itself, from the clean face, goes on depositing its own metal"}, "°C": [100, 150, 200, 250, 300, 350, 400], "Zr in a cycle": [0, 0, 0, 0, 0, 0, 0], "Al in a cycle": [0, 0, 0, 0, 0, 2.3, 42], "Zr from the precursor alone, with no sink for its carbon": [0, 0, 0, 0, 0, 0, 0], "Zr from the precursor alone, if its residues can form solids, and its carbon graphite, with no barrier": [0, 0, 0, 0, 0.014, 0, 0.0064], "atoms from Al(CH3)2Cl alone, in one dose after a long exposure of the clean face": [0, 0, 0, 0, 1.2, 17, 130], "C left in broken ligands by its first dose": [0, 0.11, 0.99, 2.4, 4.3, 8.9, 11], "at_325_°C_where_the_cycles_give_no_growth": {"left_on_each_nm2": {"Al*": 5.7, "cyclo[CCCHCHCH]*": 1.5, "C2H2*": 0.76, "CHCHC*": 0.16}, "most_limiting_step": "ZrCl* → Zr* + Cl*, in the dose and purge of ZrCpCl3. Its barrier on the bare face is 1.34 eV. Made ten times faster both ways, it raises the growth a few cycles later from 3.4e-05 to 0.00029, the most of 30 tried that pile up no residue. Over the last 20 of 200 more cycles the mean growth is 0.00029 with that haste, and 3.4e-05 without. It makes a bare adatom, which real growth may not need."}}, "optB88-vdW": {"outcomes": {"50 °C": "no growth of ZrAl3", "75 to 250 °C": "no growth of ZrAl3, with solid ZrC favoured", "275 to 400 °C": "etching, with solid ZrC favoured", "425 to 450 °C": "etching, with solid ZrC favoured; a dose converts or removes nearly all of the main solid within reach, so the amounts may depend on that assumed depth", "475 to 550 °C": "etching, with solid C favoured; a dose converts or removes nearly all of the main solid within reach, so the amounts may depend on that assumed depth", "575 to 650 °C": "etching; a dose converts or removes nearly all of the main solid within reach, so the amounts may depend on that assumed depth"}, "°C": [100, 150, 200, 250, 300, 350, 400], "Zr in a cycle": [0, 0, -0.0083, -0.089, -0.4, -0.29, -0.87], "Al in a cycle": [0, -0.0062, -0.025, -0.27, -1.2, -0.87, -2.6], "Zr from the precursor alone, with no sink for its carbon": [0, 0, 0, 0, 0, 0, 0], "Zr from the precursor alone, if its residues can form solids, and its carbon graphite, with no barrier": [0, 0, 0, 0, 0, 0, 0.034], "where_the_film_loses_almost_only_Al,_which_can't_last": "150 to 175 °C", "C left in broken ligands by its first dose": [0.0056, 0.2, 1.1, 4.4, 8.4, 9.5, 9.3], "at_250_°C_where_the_cycles_give_no_growth": {"left_on_each_nm2": {"cyclo[CCCHCHCH]*": 2.2, "AlCl3*": 1.5, "CH2*": 0.76, "CHCHC*": 0.37}}}, "RPBE": {"outcomes": {"50 to 275 °C": "no growth of ZrAl3", "300 to 400 °C": "no growth of ZrAl3, with solid ZrC favoured", "425 to 450 °C": "self-limited growth", "475 °C": "self-limited growth, with solid ZrC favoured", "500 to 650 °C": "self-limited growth"}, "°C": [100, 150, 200, 250, 300, 350, 400], "Zr in a cycle": [0, 0, 0, -0.031, -0.042, 0.022, 0.15], "Al in a cycle": [0, -0.0056, -0.042, -0.092, -0.13, 0.067, 0.45], "Zr from the precursor alone, with no sink for its carbon": [0, 0, 0, 0, 0, 0, 0.0052], "Zr from the precursor alone, if its residues can form solids, and its carbon graphite, with no barrier": [0, 0, 0, 0, 0, 0, 0.0059], "still_changing_in_the_last_cycle": "225 °C", "where_the_film_loses_almost_only_Al,_which_can't_last": "125 to 200 °C", "C left in broken ligands by its first dose": [0, 0, 0, 0, 0, 0.028, 0.19], "at_400_°C_where_the_cycles_give_no_growth": {"left_on_each_nm2": {"Al*": 2.5, "Zr(Cp)*": 0.55, "Zr(cyclo[CCHCHCHCH])*": 0.067}, "most_limiting_step": "ZrCpCl* → ZrCl* + (Cp)*, in the dose and purge of Al(CH3)2Cl. Its barrier on the bare face is 1.55 eV. Made ten times faster both ways, it raises the growth a few cycles later from 0.15 to 0.26, the most of 38 tried that pile up no residue. Over the last 20 of 200 more cycles the mean growth is 0.26 with that haste, and 0.15 without."}}, "rev-vdW-DF2, if every adsorbate crowds every other": {"50 °C": "no growth of ZrAl3", "75 to 250 °C": "no growth of ZrAl3, with solid ZrC favoured", "275 to 425 °C": "no growth of ZrAl3, with solid C favoured", "450 °C": "no growth of ZrAl3, with solid ZrC favoured", "475 °C": "no growth of ZrAl3, with solid ZrC favoured; a dose converts or removes nearly all of the main solid within reach, so the amounts may depend on that assumed depth", "500 °C": "etching, with solid ZrC favoured; a dose converts or removes nearly all of the main solid within reach, so the amounts may depend on that assumed depth; the precursor by itself deposits more if its residues can form ZrC", "525 to 650 °C": "etching; a dose converts or removes nearly all of the main solid within reach, so the amounts may depend on that assumed depth; the precursor by itself deposits more if its residues can form ZrC"}, "rev-vdW-DF2, if a metal atom can join or leave the film with one halogen, as at a kink": {"50 °C": "no growth of ZrAl3", "75 to 125 °C": "no growth of ZrAl3, with solid ZrC favoured", "150 to 200 °C": "no growth of ZrAl3, with solid C favoured", "225 to 250 °C": "no growth of ZrAl3, with solid ZrC favoured", "275 to 400 °C": "etching, with solid ZrC favoured", "425 to 450 °C": "etching, with solid ZrC favoured; a dose converts or removes nearly all of the main solid within reach, so the amounts may depend on that assumed depth", "475 to 500 °C": "etching, with solid C favoured; a dose converts or removes nearly all of the main solid within reach, so the amounts may depend on that assumed depth", "525 to 650 °C": "etching; a dose converts or removes nearly all of the main solid within reach, so the amounts may depend on that assumed depth"}}, "one_simulated_cycle": {"about": "Cycle 5 of rev-vdW-DF2's simulation at 400 °C, on each nm². Only the largest amounts are given.", "doses": [{"dose": "ZrCpCl3", "gases_given_off_less_taken_up": {"ZrCpCl3(g)": -0.84, "ZrCl4(g)": 0.56, "H2(g)": 0.51, "AlCl(g)": 0.16, "C2H2(g)": 0.15, "AlCp(g)": 0.11, "AlCl3(g)": 0.045}, "left_after_its_purge": {"CCHCHCC*": 1.0, "cyclo[CCCHCHCH]*": 0.93, "C*": 0.77, "C2*": 0.48, "Zr(cyclo[CCHCHCHCH])*": 0.2, "Zr(Cp)*": 0.1}, "change_in_solids": {"ZrAl3(s)": -0.28, "ZrAl2(s)": 0.26}}, {"dose": "Al(CH3)2Cl", "gases_given_off_less_taken_up": {"Al(CH3)2Cl(g)": -1200000, "Al(CH3)3(g)": 580000, "Al(CH3)Cl2(g)": 580000, "AlCl3(g)": 410, "[Al(CH3)2Cl]2(g)": -320, "CH3(g)": 36, "H2(g)": 34}, "left_after_its_purge": {"CCHCHCC*": 1.6, "cyclo[CCCHCHCH]*": 1.4, "C*": 0.6, "C2*": 0.37, "CHCHC*": 0.19, "Al*": 0.089}, "change_in_solids": {"ZrAl3(s)": 1.4, "ZrAl2(s)": -1.3, "Zr2Al3(s)": -0.022}}, {"dose": "H2", "gases_given_off_less_taken_up": {"H2(g)": -1.6, "AlCp(g)": 1.1, "C2H2(g)": 0.45, "C2H4(g)": 0.054, "CpH(g)": 0.042}, "left_after_its_purge": {"C*": 1.0, "cyclo[CCCHCHCH]*": 0.84, "CCHCHCC*": 0.72, "C2*": 0.54, "Al*": 0.062}, "change_in_solids": {"ZrAl3(s)": -1.1, "ZrAl2(s)": 1.1}}]}, "simulated_window_up_to_400_°C": {"rev-vdW-DF2": "none", "r²SCAN+rVV10": "none", "optB88-vdW": "none", "RPBE": "none", "agreement": "No functional has one.", "rev-vdW-DF2, if every adsorbate crowds every other": "none", "rev-vdW-DF2, if a metal atom can join or leave the film with one halogen, as at a kink": "none"}}